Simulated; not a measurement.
{"formula": "InMoSbO6", "space_group": "P4_2nm", "property": "relaxed structure and formation energy", "method": {"name": "r²SCAN", "program": "dft", "known_error": "On oxides and halides in our tests, it missed measured formation enthalpies by 0.07 eV per atom and volumes by 1% on average. Its competing phases and elements may have used one too. Put on one zero, their energies agreed within 0.13 meV per atom in nine of ten, but about one magnetic run in fifty ended in another state."}, "notes": ["DFT took every step of the relaxation. No distortion of lower symmetry was looked for, except any that an order of spins or orbitals brings, so the crystal may be unstable against one.", "The values with spin–orbit coupling rest on a further run, with no atom moved and the spins started along c. All the others leave it out.", "The hull is built from a list of measured and predicted phases of these elements, in the same method. Most of those were relaxed by a learned potential and then loosely by DFT, which in a few left the potential's cell as it was.", "In our tests the cohesive energies of 22 transition metals missed by 0.4 eV per atom on average, and a compound carries its elements' errors in proportion.", "A label such as O1 counts that element's sites, in the structure's order.", "Our list of phases has no other structure of this formula, so none was compared.", "Its gap is called direct or indirect in the zone of the magnetic cell, which is twice as large as the crystal's primitive cell and folds its bands.", "r²SCAN can choose the wrong magnetic order, or give one to a crystal that really has none."], "caution": "Some of these results are doubtful; see the notes after them.", "structure": {"cell": {"a": 4.741, "c": 9.609}, "sites": [["In", "2a", 0, 0, 0], ["Mo", "2a", 0, 0, 0.3323], ["Sb", "2a", 0, 0, 0.6665], ["O", "4c", 0.1843, 0.1843, 0.5017], ["O", "4c", 0.2004, 0.2004, 0.8227], ["O", "4c", 0.2033, 0.2033, 0.1733]], "relaxed_in": "r²SCAN", "before_relaxation": {"source": "a calculated one from the Alexandria database", "space_group": "P4_2nm", "cell": {"a": 4.812, "c": 9.737}, "sites": [["In", "2a", 0, 0, 0], ["Mo", "2a", 0, 0, 0.3313], ["Sb", "2a", 0, 0, 0.6656], ["O", "4c", 0.1849, 0.1849, 0.5027], ["O", "4c", 0.1986, 0.1986, 0.8227], ["O", "4c", 0.2045, 0.2045, 0.1722]]}}, "values": {"formation_energy_eV_per_atom": -1.787, "energy_above_hull_meV_per_atom": 65, "cohesive_energy_eV_per_atom": 4.86, "band_gap_eV": 0.54, "gap_is_direct": false, "least_direct_gap_eV": 0.64, "density_g_per_cm3": 6.59, "volume_Å3_per_atom": 12.0, "magnetic_order": "antiferromagnetic", "kind_of_order_is_decided_in_this_method": true, "net_moment_μB_per_formula_unit": 0.0, "formation_energy_with_spin_orbit_eV_per_atom": -1.781, "band_gap_with_spin_orbit_eV": 0.54, "dimensions_of_bonding": 3, "is_polar": true, "nearest_neighbours_Å": {"Sb–O": 1.99, "Mo–O": 2.01, "In–O": 2.12}, "neighbours": {"In": "6 O (2 at 2.12, 2 at 2.15 and 2 at 2.17 Å) [InO₆ octahedron, angles 77 to 102°]", "Mo": "6 O (2 at 2.01, 2 at 2.04 and 2 at 2.05 Å) [MoO₆ octahedron, angles 74 to 101°]", "Sb": "6 O (2 at 1.99 and 4 at 2.01 Å) [SbO₆ octahedron, angles 76 to 100°]", "O1": "1 Sb at 2.01 Å, 1 Mo at 2.04 Å and 1 In at 2.12 Å", "O2": "1 Mo at 2.01 Å, 1 Sb at 2.01 Å and 1 In at 2.17 Å", "O3": "1 Sb at 1.99 Å, 1 Mo at 2.05 Å and 1 In at 2.15 Å"}, "shortest_distances_of_other_pairs_Å": {"In–Mo": 3.19, "In–Sb": 3.2, "Mo–Sb": 3.21}, "lowest_mixture_of_other_formulas": [{"formula": "InSbO4", "space_group": "P2_1/c", "share_of_atoms": 0.667, "formation_energy_eV_per_atom": -1.723, "structure_is_from": "Alexandria"}, {"formula": "MoO2", "space_group": "P2_1/c", "share_of_atoms": 0.333, "formation_energy_eV_per_atom": -2.11, "structure_is_from": "the Materials Project"}], "energy_above_that_mixture_meV_per_atom": 65}, "measured": ["Measured on InSbMoO6 (orthorhombic layered van der Waals oxide, P21212): band gap 2.9 eV (powder, UV-vis-NIR diffuse reflectance)."], "notes_on_the_results": {"notes": ["Through its 6 O, In shares edges with 1 Mo and 1 Sb, and corners with 4 Mo and 4 Sb. Through its 6 O, Mo shares edges with 1 In and 1 Sb, and corners with 4 In and 4 Sb. Through its 6 O, Sb shares edges with 1 In and 1 Mo, and corners with 4 In and 4 Mo.", "Started from a learned potential's guess instead, DFT relaxes the crystal into another form, which isn't clearly lower.", "The formation energy is relative to tetragonal In, bcc Mo, rhombohedral Sb and O₂ molecules.", "In its magnetic order, a distortion strains the crystal by up to 0.6% and shifts atoms by up to 0.03 Å, which is averaged out in the structure that is given. Before that averaging, Mo has 6 O (3 at 2.01, 1 at 2.02 and 2 at 2.08 Å).", "Without a U, the gap in r²SCAN of a compound with moments on an open d shell can be several times too narrow."]}, "run_times": {"relaxation_and_ground_state": ["The learned potential PET-MAD, first guess at the structure, which DFT may not use (18 atoms): 13 s on 4 vCPUs (AMD EPYC).", "r²SCAN single point, 11 runs (18 atoms): from 16 s (100 k-points, light settings) to 41 s (192 k-points, spin-polarised) on 4 vCPUs (AMD EPYC), summing to 5.0 min.", "r²SCAN single point, 11 runs (spin-polarised): from 13 s (36 atoms, 75 k-points, light settings) to 75 s (36 atoms, 90 k-points) on 16 vCPUs (AMD EPYC), summing to 5.2 min.", "r²SCAN relaxation (18 atoms, 72 k-points, 7 steps): 37 s on 4 vCPUs (AMD EPYC).", "r²SCAN relaxation, 8 runs: from 14 s (18 atoms, 75 k-points, spin-polarised, 6 steps) to 9.1 min (36 atoms, 54 k-points, spin-polarised, 8 steps) on 16 vCPUs, summing to 16 min.", "r²SCAN single point with band energies, 3 runs (36 atoms, spin-polarised): from 44 s (45 k-points, bands at 13 k-points) to 2.8 min (90 k-points, bands at 88 k-points) on 16 vCPUs (AMD EPYC), summing to 4.8 min.", "r²SCAN+SOC single point with band energies (36 atoms, 45 k-points, bands at 13 k-points): 8.2 min on 16 vCPUs (AMD EPYC).", "Together these used 9.5 vCPU-hours."]}}